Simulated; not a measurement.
{"formula": "SrCeAgSe3", "space_group": "Cmcm", "property": "Bader charges", "method": {"name": "r²SCAN+rVV10, with Bader's analysis of the density", "program": "our DFT code", "known_error": "In our tests on over 100 crystals, our DFT code's and VASP's mean charges of an element differed by 0.01 e in the median, and by about 0.3 e at most, in perchlorates, where our DFT code's match a calculation with all the electrons."}, "notes": ["A Bader charge is not an oxidation state: in a salt it's usually smaller, and in an alloy it also counts how the atoms share the space.", "Our own script averages the atoms' charges, and gives any maximum of the density on a bond between two like atoms of a non-metal or metalloid to those atoms.", "The remaining notes are on the crystal's structure and ground state.", "r²SCAN leaves the 4f electron of trivalent Ce at the Fermi level, which can make an insulator a metal. A partly filled 4f shell has several states in r²SCAN, and a calculation can end in one that is up to 0.1 eV per atom above the lowest.", "r²SCAN+rVV10 can choose the wrong magnetic order, or give one to a crystal that really has none."], "caution": "The crystal's structure or ground state is in some doubt; see the notes after the results.", "values": {"mean_charges_e": {"Ag": 0.11, "Sr": 1.54, "Ce": 1.78, "Se": -1.14}, "mean_basin_volumes_Å3": {"Ag": 20.7, "Sr": 20.0, "Ce": 20.7, "Se": 33.1}}, "structure": {"cell": {"a": 4.258, "b": 13.767, "c": 10.965}, "sites": [["Ag", "4c", 0, 0.4752, 0.25], ["Sr", "4c", 0, 0.7541, 0.25], ["Ce", "4a", 0, 0, 0], ["Se", "4c", 0, 0.0906, 0.25], ["Se", "8f", 0, 0.3558, 0.0643]], "relaxed_in": "r²SCAN+rVV10", "starting_structure": "a calculated one from the Open Quantum Materials Database"}, "ground_state": {"method": "r²SCAN+rVV10", "program": "our DFT code", "energy_above_hull_meV_per_atom": 5, "magnetic_order": "antiferromagnetic", "kind_of_order_is_decided_in_this_method": false}, "notes_on_the_results": {"notes": ["The remaining notes are on the crystal's structure and ground state.", "The magnetic order is undecided, since the states that were compared may fill their orbitals differently.", "Beside the open 4f shell of trivalent Ce, the gap in r²SCAN+rVV10 usually opens at the 4f levels, and one of this size was typically a third of HSE06's in our tests."]}, "run_times": {"this_property": ["Our DFT code, r²SCAN+rVV10 single point with Bader charges (24 atoms, 60 k-points, spin-polarised): 2.7 min on 16 vCPUs (Intel Xeon)."]}}